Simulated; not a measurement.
{"formula": "Ti3O5", "space_group": "P1", "property": "effective masses", "method": {"name": "r²SCAN+U without spin–orbit coupling or phonons, as the bare bands' conductivity masses, averaged over each edge's carriers at 300 K", "program": "The DFT code and BoltzTraP2 26.3.1"}, "notes": ["A carrier's mass is the harmonic mean over directions.", "The distance to the next band is the least at one k-point, among the states within 0.1 eV of the edge.", "The moments are held in their order, which a real crystal may have lost at 300 K. Another order, even of nearly the same energy, can halve or double a heavy mass.", "Values are capped at 50 mₑ. A heavier mass is only rough, and the interpolation's noise can make it far too light.", "These masses can depend strongly on the U, and with the same U two codes differed by a quarter in one of our tests. Real carriers in such a crystal may hop as small polarons, which are left out.", "The remaining notes are on the crystal's structure and ground state.", "r²SCAN+U can choose the wrong magnetic order, or give one to a crystal that really has none.", "A U can give moments to a compound with one d electron that really has none, as it does the metal SrVO₃, and VO₂, whose ions really pair.", "With a U, an order of the d orbitals can distort a crystal far more than it really does."], "caution": "Some of these results are doubtful; see the notes after them.", "structure": {"cell": {"a": 3.82, "b": 5.309, "c": 9.997, "alpha": 90.74, "beta": 90.08, "gamma": 110.86}, "sites": [["Ti", "1a", 0, 0, 0], ["Ti", "1a", 0.0022, 0.006, 0.3739], ["Ti", "1a", 0.2737, 0.5471, 0.8732], ["Ti", "1a", 0.2776, 0.5465, 0.4974], ["Ti", "1a", 0.3276, 0.659, 0.1865], ["Ti", "1a", 0.9414, 0.8871, 0.6855], ["O", "1a", 0.0745, 0.1655, 0.5519], ["O", "1a", 0.0943, 0.1901, 0.8189], ["O", "1a", 0.1799, 0.3534, 0.3154], ["O", "1a", 0.1875, 0.3722, 0.0502], ["O", "1a", 0.3646, 0.733, 0.6936], ["O", "1a", 0.4377, 0.8744, 0.0079], ["O", "1a", 0.4532, 0.9068, 0.3669], ["O", "1a", 0.825, 0.6502, 0.5013], ["O", "1a", 0.8248, 0.6502, 0.865], ["O", "1a", 0.9045, 0.8129, 0.1926]], "relaxed_in": "r²SCAN+U (U = 1.4 eV on Ti)", "starting_structure": "a calculated one from the Materials Project"}, "values": {"electron_mass_mₑ": 4.3, "electron_masses_by_direction_mₑ": {"along a": 1.7, "normal to the ac plane": 8.6, "along c": "over 50"}, "electron_density_of_states_mass_mₑ": 5.7, "effective_density_of_conduction_states_at_300_K_per_cm3": 3.4e+20, "distance_to_the_next_conduction_band_of_its_spin_eV": 0.1, "hole_mass_mₑ": 18, "hole_masses_by_direction_mₑ": {"at 18° from the normal to the ac plane": 7.3, "at 17° from a": 45, "at 2° from the normal to the ab plane": "over 50"}, "hole_density_of_states_mass_mₑ": 12, "effective_density_of_valence_states_at_300_K_per_cm3": 9.9e+20, "distance_to_the_next_valence_band_of_its_spin_eV": 0.17}, "ground_state": {"method": "r²SCAN+U", "program": "dft", "energy_above_hull_meV_per_atom": 0, "magnetic_order": "antiferromagnetic"}, "notes_on_the_results": {"notes": ["Electrons: 1.73 mₑ along a, 8.61 normal to the ac plane and 310 along c, with a harmonic mean of 4.30. Their density-of-states mass, with all bands and valleys, is 5.68 mₑ. At the edge's own wavevector, the next band of its spin lies 0.24 eV higher. Among the states within 0.1 eV of the edge, that vertical distance falls to about 0.10 eV.", "Holes: 7.29 mₑ at 18° from the normal to the ac plane, 44.7 at 17° from a and 110 at 2° from the normal to the ab plane, with a harmonic mean of 17.8. Their density-of-states mass, with all bands and valleys, is 11.6 mₑ. At the edge's own wavevector, the next band of its spin lies 0.33 eV lower. Among the states within 0.1 eV of the edge, that vertical distance falls to about 0.17 eV.", "The gap of these bands, 0.60 eV, is well under HSE06's, 1.29, but HSE06 can overstate the gaps of such compounds, so either may be the nearer.", "The real crystal may be a metal, without these band edges.", "The magnetic cell is twice as large as the crystal's primitive cell. That folds the bands, so the next band can be the same one, brought from another wavevector.", "The remaining notes are on the crystal's structure and ground state.", "The crystal's structure is within 0.1 Å of space group Cm.", "The crystal's relaxation began in space group C2/m with 16 atoms in the primitive cell, and didn't keep that symmetry."], "on_the_method": {"known_error": "We have no test on magnets or on bands as narrow as its electrons' and holes', whose masses depend strongly on the functional and the U, and whose real carriers often hop as small polarons."}}, "run_times": {"this_property": ["r²SCAN+U single point with band energies, 4 runs (32 atoms, 96 k-points, spin-polarised): from 4.7 min (bands at 82 k-points) to 12 min (bands at 320 k-points) on 16 vCPUs, summing to 35 min.", "BoltzTraP2, band interpolation and Boltzmann transport (32 atoms, 20 bands, 345 irreducible k-points): 8 s on 4 vCPUs (Intel Xeon).", "Together these used 9.4 vCPU-hours."]}}